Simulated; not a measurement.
{"formula": "RbCd(CO3)F", "space_group": "P-6m2", "property": "surface energy and band edges", "of": {"face": "(0 0 0 1)", "terminations": ["RbF, with CdCO3 at 2.28 Å beneath it as cut", "CdCO3, with RbF at 2.28 Å beneath it as cut"]}, "method": {"name": "r²SCAN on a slab, with HSE06 for the band edges that are marked so", "program": "dft", "known_error": "In our tests on ten faces, ionisation energies were on average 0.4 eV off in HSE06 and 0.8 in r²SCAN, and up to 1.1 and 1.7 too low (MgO), and seven faces' affinities 0.3 and 0.4 eV off on average, and up to 0.9 and 1.2; the surface energy is untested."}, "notes": ["The band edges are the crystal's own, and leave out the face's states in the gap, which either side may hold.", "The cut breaks 13.4 Rb–O (2.82 Å) and 4.5 Cd–F (2.28 Å) bonds per nm², for the two new faces together.", "The slab's two sides differ, so its energy and stress are their means, and any pair of numbers is in the order of the terminations.", "The slab is bare and stoichiometric. A learned potential (PET-OMat) chose its cut and starting positions, from which r²SCAN relaxed it, with its middle held. A reconstruction may have been missed.", "The remaining notes are on the crystal's structure and ground state.", "The gap of an oxide of Zn, Cd, In or tetravalent Sn in r²SCAN is often half the real one."], "caution": "Some of these results are doubtful; see the notes after them.", "values": {"mean_surface_energy_J_per_m2": null, "ionisation_energy_eV": [4.25, 6.3], "electron_affinity_eV": [1.82, 3.87], "ionisation_energy_hse06_eV": [5.12, 7.09], "electron_affinity_hse06_eV": [1.54, 3.51], "filled_surface_states_above_valence_top_eV": 0.32, "empty_surface_states_below_conduction_bottom_eV": 0.15, "mean_tensile_surface_stress_averaged_over_directions_N_per_m": 1.0, "outer_atoms_move_out_from_slab_middle_A": [{"Rb": 0.0, "F": -0.11}, {"Cd": -0.06, "C": 0.07, "O": 0.06}]}, "structure": {"cell": {"a": 5.086, "c": 4.561}, "sites": [["Rb", "1a", 0, 0, 0], ["Cd", "1d", "1/3", "2/3", 0.5], ["C", "1f", "2/3", "1/3", 0.5], ["O", "3k", 0.8122, 0.1878, 0.5], ["F", "1c", "1/3", "2/3", 0]], "relaxed_in": "r²SCAN", "starting_structure": "a calculated one from the Materials Cloud three-dimensional crystals database, as copied in the data set Massive Atomic Diversity", "slab": {"atoms": 35, "thickness_A": 22.8, "surface_cell": {"a": 5.09, "b": 5.09, "gamma": 120.0}}}, "ground_state": {"method": "r²SCAN", "program": "dft", "energy_above_hull_meV_per_atom": 43, "magnetic_order": "none"}, "notes_on_the_results": {"notes": ["Relaxed in a learned potential, the crystal would itself distort in this face's cell. That may have lowered the surface energy by up to 0.34 J/m², so it isn't given as a value. The slab's free planes may have distorted too, so its other values are less sure.", "The remaining notes are on the crystal's structure and ground state.", "The crystal lies 43 meV per atom above another structure of this formula, a measured one (COD 4003214) in space group P-6c2."]}, "run_times": {"this_property": ["The learned potential PET-OMat, first guess at the structure, which DFT may not use (7 atoms): 8 s on 4 vCPUs (AMD EPYC).", "The learned potential PET-OMat, screening and relaxations of candidate slabs, 3 runs (at most 128 atoms): from 1.9 min (1 face) to 13 min (12 faces) on 16 vCPUs (AMD EPYC), summing to 18 min.", "r²SCAN relaxation in a fixed cell, 7 runs (cell with vacuum): from 23 s (35 atoms, 16 k-points, 4 steps) to 96 s (70 atoms, 8 k-points, 9 steps) on 16 vCPUs, summing to 4.8 min.", "r²SCAN relaxation in a fixed cell (21 atoms, 16 k-points, cell with vacuum, 5 steps): 25 s on 4 vCPUs (Intel Xeon).", "r²SCAN single point, 13 runs: from 5 s (7 atoms, 96 k-points) to 65 s (42 atoms, 12 k-points, cell with vacuum) on 4 vCPUs (Intel Xeon), summing to 5.8 min.", "r²SCAN single point, 4 runs (cell with vacuum): from 23 s (42 atoms, 20 k-points) to 45 s (70 atoms, 12 k-points) on 16 vCPUs (Intel Xeon), summing to 2.2 min.", "r²SCAN single point with band energies, 4 runs (cell with vacuum): from 20 s (42 atoms, 20 k-points, bands at 28 k-points) to 2.0 min (70 atoms, 12 k-points, bands at 22 k-points) on 16 vCPUs, summing to 4.0 min.", "r²SCAN single point with band energies, 2 runs (7 atoms, bands at 1 k-point): 5 s (5×5×5 k-mesh) and 5 s (80 k-points) on 4 vCPUs (Intel Xeon).", "HSE06 single point with band energies (7 atoms, 5×5×5 k-mesh, bands at 1 k-point): 7 s on 16 vCPUs (AMD EPYC).", "HSE06 single point, 3 runs (cell with vacuum): from 13 s (21 atoms, 9 k-points) to 92 s (42 atoms, 6 k-points) on 16 vCPUs, summing to 2.0 min.", "Together these used 8.8 vCPU-hours.", "These runs were for 4 cuts of its faces together."]}}